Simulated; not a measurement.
{"formula": "Be2PN3", "space_group": "Cmc2_1", "property": "orbital make-up of the electronic states", "method": {"name": "r²SCAN, with Löwdin's projections of the states", "program": "our DFT code", "known_error": "In our tests on 61 crystals, our DFT code and VASP agreed within 0.05 eV on a centre and 1 point on a share nine times in ten, but another choice of orbitals often changes a share by 10 to 60% of itself, and typically moves a centre by 0.1 eV, or by 0.3 for an early metal's d and 0.7 for a metal's p."}, "notes": ["Our DFT code projects the states on free atoms' orbitals, made orthogonal by Löwdin's method, and our own script averages over energy, so counts and shares are approximate.", "A shell's centre is the mean energy of the middle 80% of its filled states, over all its element's atoms, and its marks are the means around their 10% and 90% points. Its count includes its share of the bonds, so a formally empty shell has one too.", "What a shell has below the lowest energy that is counted, as in the 2s bands of N, O and F, is left out, so its count can be short.", "Energies are from the valence-band top, and states are counted down to −12 eV. A shell may have gaps between its marks, so its centre is a mean and needn't be a level. Weight in a distant band can pull a mark far out, and the centre too.", "The shares of the highest filled and the lowest empty state are means over any states that are degenerate with them. Those within 0.3 eV can differ, since a flatter band nearby can outweigh that state.", "The remaining notes are on the crystal's structure and ground state.", "The gap in r²SCAN is typically 20 to 30% too narrow, by our tests."], "caution": "Some of these results are doubtful; see the notes after them.", "structure": {"cell": {"a": 8.428, "b": 4.873, "c": 4.564}, "sites": [["Be", "8b", 0.1714, 0.1613, 0], ["P", "4a", 0, 0.3236, 0.484], ["N", "4a", 0, 0.3509, 0.8554], ["N", "8b", 0.16, 0.1733, 0.3794]], "relaxed_in": "r²SCAN", "starting_structure": "a calculated one, made by putting other elements into a structure from the Materials Project or the Crystallography Open Database and relaxing it with the learned potential PET-OMat"}, "values": {"filled_shells": {"P 3p": {"electrons_per_atom": 1.3, "centre_eV": -5.61, "lower_mark_eV": -8.6, "upper_mark_eV": -2.7}, "N 2p": {"electrons_per_atom": 4.3, "centre_eV": -3.2, "lower_mark_eV": -7.1, "upper_mark_eV": -0.7}}, "shares_within_0.3_eV_of_the_valence_band_top_percent": {"N 2p": 89, "P 3p": 1, "the rest": 11}, "shares_within_0.3_eV_of_the_conduction_band_bottom_percent": {"P 3p": 36, "N 2p": 18, "the rest": 46}, "shares_of_the_highest_filled_state_percent": {"N 2p": 90, "the rest": 10}, "shares_of_the_lowest_empty_state_percent": {"P 3p": 36, "N 2p": 18, "the rest": 46}}, "ground_state": {"method": "r²SCAN", "program": "our DFT code", "energy_above_hull_meV_per_atom": 0, "magnetic_order": "none"}, "notes_on_the_results": {"notes": ["The rest of the states lies in shells that aren't named, such as most elements' outer s, or in no orbital, as between the atoms. At the conduction-band bottom it is so large that the named shells are a poor description."]}, "run_times": {"this_property": ["Our DFT code, r²SCAN single point with density of states (12 atoms, 6×6×6 k-mesh, 2,028-point k-mesh for the density of states): 19 s on 16 vCPUs (AMD EPYC)."]}}